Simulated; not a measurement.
{"formula": "Ge2(BF4)F3", "space_group": "Pnma", "property": "band gap under pressure", "method": {"name": "r²SCAN+rVV10, from cells of slightly less and more volume with the shape and atoms relaxed, at 0 K", "program": "dft", "known_error": "In our tests of r²SCAN on nine mostly stiff crystals without moments, the gap's dE/d ln V was on average 1.0 eV from the measured one and its dE/dP 7 meV per GPa, though a soft crystal's error per GPa can be many times that."}, "notes": ["Its molecules, chains or layers are only weakly bound to one another, so the modulus, and any slope per GPa, is rough.", "The remaining notes are on the crystal's structure and ground state.", "The gap of a halide in r²SCAN+rVV10 is typically 25 to 35% too narrow, by our tests."], "caution": "Some of these results are doubtful; see the notes after them.", "values": {"gap_slope_with_pressure_meV_per_GPa": -35.5, "gap_slope_with_log_volume_eV": 0.81, "least_direct_gap_slope_with_log_volume_eV": 0.87, "hydrostatic_bulk_modulus_GPa": 22.9}, "structure": {"cell": {"a": 7.919, "b": 5.096, "c": 13.314}, "sites": [["Ge", "4c", 0.0143, 0.25, 0.1793], ["Ge", "4c", 0.2754, 0.25, 0.9454], ["B", "4c", 0.1858, 0.25, 0.6283], ["F", "4c", 0.0835, 0.25, 0.0342], ["F", "4c", 0.2129, 0.25, 0.5236], ["F", "4c", 0.343, 0.25, 0.6772], ["F", "8d", 0.096, 0.0238, 0.6535], ["F", "8d", 0.1575, -0.0003, 0.86]], "relaxed_in": "r²SCAN+rVV10", "starting_structure": "a guess, made by putting other elements into another crystal's structure, and relaxing or resizing it with learned potentials"}, "ground_state": {"method": "r²SCAN+rVV10", "program": "dft", "energy_above_hull_meV_per_atom": 0, "band_gap_eV": 5.19, "magnetic_order": "none"}, "notes_on_the_results": {"notes": ["With 2% less and more volume (steps of 0.02 in ln V), and the shape and atoms relaxed, the pressure changes by +0.49 and −0.42 GPa, which is a bulk modulus of 22.9 GPa. Each 1% of volume changes a by 0.60%, b by 0.14% and c by 0.25%.", "The r²SCAN+rVV10 gap changes by −14 meV when squeezed and by +19 meV when stretched, so dE/d ln V is 0.81 eV and dE/dP is −35.5 meV per GPa.", "The least direct gap changes by −17 meV when squeezed and by +18 meV when stretched, so its dE/d ln V is 0.87 eV and its dE/dP is −37.9 meV per GPa.", "Its elastic constants didn't settle whether the structure is mechanically stable, and these results are for it with its symmetry kept.", "A slope of under 1 eV in the volume is within the method's error, so even its sign is unsure."]}, "run_times": {"this_property": ["r²SCAN+rVV10 relaxation in a fixed cell, 8 runs (40 atoms, 80 k-points): from 25 s (2 steps) to 83 s (6 steps) on 16 vCPUs (Intel Xeon), summing to 7.0 min.", "r²SCAN+rVV10 single point with band energies, 3 runs (40 atoms, 24 k-points): from 17 s (bands at 26 k-points) to 29 s (bands at 29 k-points) on 16 vCPUs (Intel Xeon), summing to 71 s.", "Together these used 2.2 vCPU-hours."]}}